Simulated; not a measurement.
{"formula": "MnSn2F6", "space_group": "C2/c", "property": "Bader charges", "method": {"name": "r²SCAN+U (U = 1.7 eV on Mn), with Bader's analysis of the density", "program": "our DFT code", "known_error": "In our tests on over 100 crystals, our DFT code's and VASP's mean charges of an element differed by 0.01 e in the median, and by about 0.3 e at most, in perchlorates, where our DFT code's match a calculation with all the electrons."}, "notes": ["A Bader charge is not an oxidation state: in a salt it's usually smaller, and in an alloy it also counts how the atoms share the space.", "Our own script averages the atoms' charges, and gives any maximum of the density on a bond between two like atoms of a non-metal or metalloid to those atoms.", "The values leave out spin–orbit coupling.", "The remaining notes are on the crystal's structure and ground state.", "In our tests on five chlorides and bromides, the gap in r²SCAN with a U was up to 1.5 eV too narrow. We have tested no fluoride, whose gap may be several eV too narrow.", "r²SCAN+U can choose the wrong magnetic order, or give one to a crystal that really has none."], "caution": "The crystal's structure or ground state is in some doubt; see the notes after the results.", "structure": {"cell": {"a": 10.509, "b": 11.759, "c": 5.676, "beta": 112.1}, "sites": [["Mn", "4e", 0, 0.0775, 0.25], ["Sn", "8f", 0.1916, 0.3747, 0.2275], ["F", "8f", 0.1363, 0.0017, 0.1015], ["F", "8f", 0.1315, 0.2038, 0.4492], ["F", "8f", 0.1266, 0.4468, 0.488]], "relaxed_in": "r²SCAN+U (U = 1.7 eV on Mn)", "starting_structure": "a calculated one from the Alexandria database"}, "values": {"mean_charges_e": {"Mn": 1.64, "Sn": 1.6, "F": -0.81}, "mean_basin_volumes_Å3": {"Mn": 11.0, "Sn": 26.3, "F": 15.2}}, "ground_state": {"method": "r²SCAN+U", "program": "our DFT code", "energy_above_hull_meV_per_atom": 44, "magnetic_order": "ferromagnetic", "kind_of_order_is_decided_in_this_method": false}, "notes_on_the_results": {"notes": ["The basins leave out 5% of the cell, where the density is under 0.001 electrons per bohr³.", "The remaining notes are on the crystal's structure and ground state.", "The magnetic order is undecided, since the lowest states are too close to rank with confidence.", "The gap depends on the order: in r²SCAN+U and on the same k-points, another state, with opposed spins and no net moment, has a gap that is 0.13 eV wider."]}, "run_times": {"this_property": ["Our DFT code, r²SCAN+U single point with Bader charges (18 atoms, 120 k-points, spin-polarised): 43 s on 16 vCPUs (AMD EPYC)."]}}